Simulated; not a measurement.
{"formula": "Y2Ni4Ga3Si", "space_group": "P-4m2", "property": "electric field gradients and quadrupole couplings", "method": {"name": "r²SCAN", "program": "our DFT code", "known_error": "In our tests on 74 crystals, none a known magnet or with a U, 83 quadrupole couplings lay typically 10% from the measured ones, but small ones can be far off, and in four salts with nearly degenerate d orbitals Fe's Mössbauer splittings were mostly 1.6 to 3 times too large."}, "notes": ["The gradients are for atoms at rest. Vzz is the tensor's principal value of largest size. A coupling is the size of eQVzz/h, for the isotope's tabulated quadrupole moment Q (Stone, IAEA, INDC(NDS)-0833, 2021). A site's number counts its element's sites in the structure's order.", "The gradients are those of the magnetic state, whose order, uneven filling of the orbitals or slight distortion can give a site a gradient or an asymmetry that the structure's symmetry forbids. Where it makes a site's atoms differ, the largest is given. An NQR line leaves out the hyperfine field of that order, which would split it."], "caution": "Some of these results are doubtful; see the notes after them.", "structure": {"cell": {"a": 4.018, "c": 9.71}, "sites": [["Y", "2g", 0, 0.5, 0.2539], ["Ni", "1a", 0, 0, 0], ["Ni", "1b", 0.5, 0.5, 0], ["Ni", "2g", 0, 0.5, 0.6247], ["Ga", "1c", 0.5, 0.5, 0.5], ["Ga", "2g", 0, 0.5, 0.8688], ["Si", "1d", 0, 0, 0.5]], "relaxed_in": "r²SCAN", "starting_structure": "a calculated one from the Alexandria database"}, "values": {"sites": {"Y": {"Vzz_1e21_V_per_m2": 2.56, "asymmetry": 0.36}, "Ni1": {"Vzz_1e21_V_per_m2": -1.99, "asymmetry": 0.0, "isotope": "61Ni", "quadrupole_coupling_size_MHz": 7.78, "highest_NQR_line_MHz": 3.89}, "Ni2": {"Vzz_1e21_V_per_m2": -1.58, "asymmetry": 0.0, "isotope": "61Ni", "quadrupole_coupling_size_MHz": 6.18, "highest_NQR_line_MHz": 3.09}, "Ni3": {"Vzz_1e21_V_per_m2": 1.17, "asymmetry": 0.79, "isotope": "61Ni", "quadrupole_coupling_size_MHz": 4.6, "highest_NQR_line_MHz": 2.53}, "Ga1": {"Vzz_1e21_V_per_m2": -4.75, "asymmetry": 0.0, "Vzz_axis": "along c", "isotope": "69Ga", "quadrupole_coupling_size_MHz": 19.6, "highest_NQR_line_MHz": 9.82}, "Ga2": {"Vzz_1e21_V_per_m2": -1.15, "asymmetry": 0.37, "Vzz_axis": "along c (towards a neighbouring Ni)", "isotope": "69Ga", "quadrupole_coupling_size_MHz": 4.75, "highest_NQR_line_MHz": 2.43}, "Si": {"Vzz_1e21_V_per_m2": -2.0, "asymmetry": 0.0}}}, "ground_state": {"method": "r²SCAN", "program": "our DFT code", "energy_above_hull_meV_per_atom": 48, "magnetic_order": "ferromagnetic", "kind_of_order_is_decided_in_this_method": false}, "notes_on_the_results": {"notes": ["By Löwdin's projections, Ga1's p orbital along the axis of Vzz holds 0.95 electrons, and the two across it 0.77 each on average; Ga2's p orbital along the axis of Vzz holds 0.89 electrons, and the two across it 0.89 each on average. These counts move charge from anions to cations, so they compare only between sites with like neighbours, and to about 0.03 electron. In our tests an imbalance of under 0.2 electron followed the gradient poorly.", "The gradient at Ni1, Ni2 and Ni3 is less sure than the known error says. In our repeats of gradients over 0.3 × 10²¹ V/m² that passed our other checks, our DFT code's and VASP's sizes differed by over a quarter at 17 of 48 sites of Ni and 12 of 44 of Ir, against 4% of all others.", "At Y, Ni1, Ni2, Ni3 and Si, a coarser mesh of k-points may change the gradient by up to a quarter, or by 0.04 × 10²¹ V/m² where it is small.", "The remaining notes are on the crystal's structure and ground state.", "The magnetic order is undecided, since the lowest states are too close to rank with confidence. DFT often gives a metal weak moments that the real one lacks, so this one's may not be real."]}, "run_times": {"this_property": ["Our DFT code, r²SCAN single point with electric field gradients, 2 runs (10 atoms, spin-polarised): 57 s (1,210 k-points) and 1.8 min (2,400 k-points) on 16 vCPUs (AMD EPYC).", "Our DFT code, r²SCAN single point (10 atoms, 576 k-points, spin-polarised): 48 s on 16 vCPUs (AMD EPYC).", "Together these used 56 vCPU-minutes."]}}